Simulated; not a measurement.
{"step": "HCl* → Cl* + H*", "face": "NiSi(010)", "about": "Part of a network of reactions for the thermal atomic layer deposition of NiSi on itself. The slab was cut from the crystal at rev-vdW-DF2's lattice (a = 5.156, b = 3.364, c = 5.600 Å), and is 6.7 Å thick, with its lowest 40% of atoms held and Ni and Si outermost. In rev-vdW-DF2 its surface energy is 16% above that of the lowest face that was tried, (111), at chemical potentials midway between those of the film's equilibria with its two neighbouring solids. In rev-vdW-DF2's tests of this slab with Cl, CO and an adatom, a finer k-mesh than the energies' moved an energy of adsorption by up to 0.01 eV (0.9%), a wider cell (where the site was the same) by 0.05 eV (3.9%), and more held layers by 0.03 eV (2.3%), where the percentages are of those energies' mean size. Large adsorbates in the wide cell also shift the top atoms sideways, by up to 0.5 Å, which those tests don't cover. ", "method": "Plane-wave PAW DFT in our DFT code. rev-vdW-DF2 made the structures and vibrations, from starts that learned potentials proposed, and r²SCAN+rVV10, optB88-vdW and RPBE are single points on those structures. optB88-vdW is close kin to rev-vdW-DF2, so their agreement shows little, and RPBE has no dispersion, so it binds large fragments too weakly. A star marks what is adsorbed. Each fragment is alone in its cell on a clean face, where a film that grows is crowded and rough. Energies are electronic, with no zero-point energy unless they say so. The slab is Ni40Si40, with its lowest 32 atoms held, in a cell of 1.16 nm² by 22.5 Å, with a dipole correction. Its k-mesh is 2×2 shifted for structures and 3×3 shifted for energies, which are extrapolated from a Gaussian smearing of 0.2 eV. Each energy had a search for lower electronic states. rev-vdW-DF2's also tested for a magnet, and the other methods have spin only where it found one. Wavenumbers are with the slab held still, so by the reduced mass the stretch of a bond to one of its atoms is too low, by up to about half where that atom is much the lighter. Reactants and products are each at their lowest found, and apart, from runs that aren't among those timed here. Free molecules and solids were relaxed in rev-vdW-DF2 too, in cells and meshes of their own, and each method has one cutoff for them and the slab. Atoms count as bonded within 1.22 times the sum of their covalent radii plus 0.1 Å, and hollows of different stacking aren't told apart.", "search": "The learned potential PET-MAD began 18 scans and 40 guesses with the bonds half made, and refined the lowest, which it also tried at 24 other places. Another learned potential climbed from 32 copies of the lowest tops. DFT tried 3 of the lowest paths, and a lower one may exist. Moves between sites and conformers are taken to be faster than the step. One calculator jumped between all these structures, which is the likely cause of any warning on its trajectory's energy.", "known_errors": ["Against 15 barriers of small molecules on Ru, Rh, Ir and NiAl, derived from measurements (three are those of functionals that match molecular beams, one of them RPBE), the mean absolute error was 0.41 eV (46% of the mean size) in rev-vdW-DF2, 0.50 (55%) in r²SCAN+rVV10, 0.35 (39%) in optB88-vdW and 0.16 (18%) in RPBE. On average rev-vdW-DF2 put the 7 from the gas 0.56 eV (77%) too low, the 5 splittings on the surface 0.29 eV (31%) too low and the 3 recombinations 0.28 eV (22%) too high. In rev-vdW-DF2, 29 differences between them of over 0.2 eV (0.87 on average) were 58% off, and 86% had the right sign. So rev-vdW-DF2 missed our pass mark (0.2 eV and 25%, with differences under 50% off and 85% right in sign). RPBE met it. Trends between faces are barely tested. No measured case had a halogen, a precursor or a large ligand, or was on Mo or a silicide.", "A random 162 steps were searched again on PET-MAD alone, about three times as hard and from another seed. In rev-vdW-DF2 its top was over 0.1 eV lower (about 14% of a typical barrier) in 24, and that much higher in 11. Only 10 of the lower ones were converged saddles that lead to the products, and those were at most 0.5 eV lower.", "As a test of the program alone, VASP made r²SCAN+rVV10 single points on the same structures for 1099 steps of smaller fragments without spin. Its barriers differed from our DFT code's by a mean 0.004 eV (0.6% of their mean size), and by at most 0.03."], "outcome": "The top is a saddle that was converged on DFT's forces, with a negative curvature along its mode. DFT relaxations from its two sides gave the structures before and after it. Those could stop at 0.05 eV/Å, so either may be a shelf and no true minimum.", "top_above_the_reactants_eV": {"rev-vdW-DF2": 0.07, "r²SCAN+rVV10": 0.06, "optB88-vdW": 0.09, "RPBE": 0.17, "range": "0.11 eV, of values near zero (0.03 eV without RPBE)"}, "top_above_the_free_molecule_eV": {"rev-vdW-DF2": -0.16, "r²SCAN+rVV10": -0.22, "optB88-vdW": -0.16, "RPBE": 0.31, "range": "0.53 eV, 249% of their mean size (0.06 eV without RPBE)", "signs": "differ, but only by RPBE's"}, "reaction_energy_eV": {"rev-vdW-DF2": -1.55, "r²SCAN+rVV10": -1.82, "optB88-vdW": -1.58, "RPBE": -1.44, "range": "0.38 eV, 24% of their mean size (0.27 eV without RPBE)", "signs": "agree"}, "rates": {"about": "By transition-state theory, at kT/h over the highest in free energy of the top and the two sides, with no tunnelling, diffusion or count of equivalent paths. Where two fragments meet, a constant is per site, and is to be multiplied by both coverages. The adsorbate's atoms vibrate harmonically on a rigid slab, with imaginary modes and those under 50 cm⁻¹ raised to that, which understates the entropy of what is loosely bound.", "°C": [200, 300, 400], "forward": {"rev-vdW-DF2_zero_point_change_to_the_top_eV": -0.08, "rev-vdW-DF2_prefactor_over_the_top_at_300_°C_per_s": "4.2e+11", "log10_rate_constant_per_s": {"rev-vdW-DF2": [11.7, 11.7, 11.7], "r²SCAN+rVV10": [11.9, 11.8, 11.8], "optB88-vdW": [11.5, 11.5, 11.5], "RPBE": [10.6, 10.8, 10.9], "range": [1.3, 1.0, 0.9], "range_without_RPBE": [0.4, 0.3, 0.3]}}, "backward": {"rev-vdW-DF2_zero_point_change_to_the_top_eV": -0.11, "rev-vdW-DF2_prefactor_over_the_top_at_300_°C_per_s": "7.9e+12", "log10_rate_constant_per_s": {"rev-vdW-DF2": [-3.3, -0.4, 1.6], "r²SCAN+rVV10": [-6.1, -2.7, -0.3], "optB88-vdW": [-3.8, -0.8, 1.3], "RPBE": [-3.2, -0.3, 1.7], "range": [2.9, 2.4, 2.0], "range_without_RPBE": [2.8, 2.3, 1.9]}}, "from_the_gas": {"about": "Of an ideal gas that is trapped at every collision, and then either leaves or takes this step, on 15 sites a nm².", "collisions_per_site_and_s_at_10_Pa": [13000.0, 12000.0, 11000.0], "log10_chance_per_collision": {"rev-vdW-DF2": [-0.3, -0.5, -0.6], "r²SCAN+rVV10": [-0.1, -0.2, -0.3], "optB88-vdW": [-0.3, -0.5, -0.6], "RPBE": [-5.0, -4.4, -4.0], "range": [4.9, 4.2, 3.7], "range_without_RPBE": [0.2, 0.3, 0.3]}}}, "in_rev-vdW-DF2": {"apart": {"HCl*": "no bond to the slab", "Cl*": "Cl to 1 Si", "H*": "H to 1 Si"}, "along_the_path": {"before": {"eV_against_the_top_on_the_structures_mesh": -0.07, "parting_Cl1–H2_Å": 1.33, "bonded": "no bond to the slab"}, "top": {"eV_against_the_top_on_the_structures_mesh": 0.0, "parting_Cl1–H2_Å": 1.5, "bonded": "Cl to 1 Ni"}, "after": {"eV_against_the_top_on_the_structures_mesh": -1.6, "parting_Cl1–H2_Å": 2.93, "bonded": "Cl to 1 Si; H to 1 Si"}}, "at_the_top": {"bonds_to_the_slab_Å": {"Cl1–Ni(s)": [2.43]}, "own_bonds_Å": {"Cl1–H2": 1.5}, "bader_charge_e": -0.25, "bader_charges_e": {"Cl1": -0.4, "H2": 0.16}, "work_function_eV": {"clean": 5.01, "with_it": 5.1}, "d_band_centre_of_the_bonded_atoms_when_clean_eV": -1.77, "largest_move_of_a_slab_atom_Å": 0.2, "wavenumbers_cm-1": "567i 65 132 269 506 770", "structure_Å": "Cl1 0.00 0.00 2.17; H2 -0.35 1.31 1.52; Ni(s) 0.96 -0.82 0.10"}}, "notes": ["In RPBE the reactant lies above the free molecule at this structure, so that method's rates here mean little.", "No barrier was sought between the gas and its adsorbed state."], "run_times": ["a search for a fragment's poses with the learned potential PET-MAD (82 atoms): 170 s on 16 vCPUs (AMD EPYC).", "a search for a step's saddles with the learned potential PET-MAD (82 atoms): 979 s on 16 vCPUs (AMD EPYC).", "rev-vdW-DF2 search for a saddle and its ends in our DFT code, with the learned potential PET-MAD choosing the steps (82 atoms): 1,458 s on 16 vCPUs (Intel Xeon).", "rev-vdW-DF2 relaxation of a slab in our DFT code (80 atoms): 40 s on 16 vCPUs (Intel Xeon).", "rev-vdW-DF2 single point on a slab in our DFT code, with a search for lower electronic states, 3 runs (80 to 82 atoms): 25 to 310 s each on 16 vCPUs (AMD EPYC, Intel Xeon).", "r²SCAN+rVV10 single point on a slab in our DFT code, with a search for lower electronic states, 2 runs (80 to 82 atoms): 172 to 243 s each on 16 vCPUs (AMD EPYC, Intel Xeon).", "optB88-vdW single point on a slab in our DFT code, with a search for lower electronic states, 2 runs (80 to 82 atoms): 48 to 99 s each on 16 vCPUs (AMD EPYC, Intel Xeon).", "RPBE single point on a slab in our DFT code, with a search for lower electronic states, 2 runs (80 to 82 atoms): 28 to 48 s each on 16 vCPUs (AMD EPYC, Intel Xeon).", "searches for saddles and their ends with a learned potential, and not DFT (82 atoms): 30 s on one shared H100.", "rev-vdW-DF2 force constants of an adsorbate by finite differences in our DFT code (82 atoms): 217 s on 16 vCPUs (AMD EPYC)."]}